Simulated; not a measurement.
{"formula": "La2Te5O13", "space_group": "P-1", "property": "one free layer's structure and bands, and the energy to peel it off the crystal", "method": {"name": "r²SCAN+rVV10, with HSE06 for the gap that is marked so", "program": "dft", "known_error": "In our tests its exfoliation energies lay within the wide scatter of measurements for three crystals and 35% under the one measurement for a fourth, the gaps of 11 monolayers were on average a fifth narrower than tunnelling spectra give on a substrate (which itself narrows them), and the ionisation energies of three dichalcogenides were within 0.15 eV of the usual values on a substrate, so that with the narrow gaps their affinities came out 0.4 to 0.6 eV too large, while wide-gap BN's ionisation energy was 1.5 eV too small. Those tests were all without HSE06."}, "notes": ["Here k is in the reciprocal vectors of the layer's cell.", "The layer's other figures leave out spin–orbit coupling.", "The shortest contact between the crystal's layers is O–O.", "The layer was relaxed with about 14 Å of vacuum between its images, keeping its symmetry, and wasn't tested for distortions or unstable vibrations. Its cell is converged to about 0.3% by its stress, with any steps made between relaxations in fixed cells.", "The space group and the ground state are the bulk crystal's, as are the sizes of the errors in the later notes, though their warnings about the method hold for the layer too.", "The remaining notes are on the crystal's structure and ground state.", "The gap in r²SCAN+rVV10 is typically 20 to 30% too narrow, by our tests."], "caution": "Some of these results are doubtful; see the notes after them.", "structure": {"free_layer": {"layer_group_in_its_standard_setting": "p-1", "cell": {"a": 7.34, "b": 8.711, "gamma": 104.12}, "columns": ["element", "x", "y", "height_Å"], "atoms": [["La", 0.0156, 0.2625, -2.675], ["La", 0.565, 0.4738, -1.93], ["La", 0.435, 0.5262, 1.93], ["La", 0.9844, 0.7375, 2.675], ["Te", 0.7308, 0.3614, -5.548], ["Te", 0.8922, 0.7958, -3.852], ["Te", 0.4544, 0.0863, -3.171], ["Te", 0.1205, 0.646, -1.107], ["Te", 0.7148, 0.8855, -0.277], ["Te", 0.2852, 0.1144, 0.277], ["Te", 0.8795, 0.354, 1.107], ["Te", 0.5456, 0.9137, 3.171], ["Te", 0.1078, 0.2042, 3.852], ["Te", 0.2692, 0.6386, 5.548], ["O", 0.5622, 0.1689, -5.066], ["O", 0.9529, 0.3284, -4.902], ["O", 0.6881, 0.4992, -4.223], ["O", 0.9978, 0.0014, -3.338], ["O", 0.3388, 0.2545, -3.07], ["O", 0.071, 0.7025, -2.981], ["O", 0.706, 0.7511, -2.555], ["O", 0.6769, 0.2044, -2.387], ["O", 0.2476, 0.5066, -1.86], ["O", 0.3524, 0.0118, -1.298], ["O", 0.8908, 0.4854, -1.083], ["O", 0.0759, 0.1796, -0.363], ["O", 0.542, 0.6865, -0.086], ["O", 0.458, 0.3135, 0.086], ["O", 0.9241, 0.8204, 0.363], ["O", 0.1092, 0.5146, 1.083], ["O", 0.6476, 0.9882, 1.298], ["O", 0.7524, 0.4934, 1.86], ["O", 0.3231, 0.7956, 2.387], ["O", 0.294, 0.2489, 2.555], ["O", 0.929, 0.2975, 2.981], ["O", 0.6612, 0.7455, 3.07], ["O", 0.0022, 0.9986, 3.338], ["O", 0.3119, 0.5008, 4.223], ["O", 0.0471, 0.6716, 4.902], ["O", 0.4378, 0.8311, 5.066]], "relaxed_in": "r²SCAN+rVV10"}, "bulk_crystal": {"cell": {"a": 7.285, "b": 8.778, "c": 10.681, "alpha": 89.38, "beta": 86.69, "gamma": 74.93}, "sites": [["La", "2i", 0.0129, 0.2574, 0.2591], ["La", "2i", 0.4472, 0.4778, 0.3206], ["Te", "2i", 0.1127, 0.3489, 0.6091], ["Te", "2i", 0.1412, 0.7992, 0.1327], ["Te", "2i", 0.2959, 0.3789, 0.9798], ["Te", "2i", 0.2879, 0.8862, 0.474], ["Te", "2i", 0.4179, 0.9056, 0.8054], ["O", "2i", 0.0283, 0.0083, 0.1755], ["O", "2i", 0.0774, 0.3319, 0.0504], ["O", "2i", 0.0572, 0.2808, 0.7794], ["O", "2i", 0.0692, 0.823, 0.527], ["O", "2i", 0.1176, 0.4897, 0.394], ["O", "2i", 0.2316, 0.4895, 0.679], ["O", "2i", 0.3069, 0.7561, 0.264], ["O", "2i", 0.3096, 0.7353, 0.7941], ["O", "2i", 0.3347, 0.5072, 0.1093], ["O", "2i", 0.3305, 0.9814, 0.629], ["O", "2i", 0.35, 0.2072, 0.2719], ["O", "2i", 0.4592, 0.6861, 0.4927], ["O", "2i", 0.4799, 0.1886, 0.017]], "relaxed_in": "r²SCAN+rVV10", "starting_structure": "a guess, made by putting other elements into another crystal's structure, and relaxing or resizing it with learned potentials"}}, "values": {"exfoliation_energy_meV_per_Å2": 38.9, "exfoliation_energy_meV_per_atom": 60, "layer_band_gap_eV": 3.62, "layer_gap_is_direct": null, "layer_least_direct_gap_eV": 3.62, "layer_least_direct_gap_at": "k = (0.5, 0)", "layer_band_gap_hse06_eV": 4.4, "layer_band_gap_with_spin_orbit_eV": 3.57, "layer_ionisation_energy_eV": 5.95, "layer_electron_affinity_eV": 2.33, "layer_magnetic_order": "none", "layer_thickness_between_outermost_nuclei_Å": 11.1, "layer_strain_when_freed_percent": {"least": -1.0, "greatest": 1.4}, "layer_spacing_in_the_crystal_Å": 10.66, "shortest_contact_between_layers_Å": 2.95}, "ground_state": {"method": "r²SCAN+rVV10", "program": "dft", "energy_above_hull_meV_per_atom": 15, "magnetic_order": "none"}, "notes_on_the_results": {"notes": ["The layer's gap comes out indirect, with its valence top at k = (0.5, 0) and its conduction bottom at a point near k = (0.27, −0.17), but by under 0.1 eV, too little for the method to settle.", "In HSE06, by the DFT code, at the same positions and without spin–orbit coupling, the layer's gap is 4.40 eV, direct or nearly so. The crystal's gap in HSE06 is 4.35 eV.", "In the DFT code's r²SCAN+rVV10, the layer's gap is 3.57 eV with spin–orbit coupling and 3.62 eV without."]}, "run_times": {"this_property": ["r²SCAN+rVV10 single point, 6 runs (40 atoms): from 13 s (9 k-points, cell with vacuum) to 25 s (12 k-points, cell with vacuum) on 16 vCPUs, summing to 1.9 min.", "r²SCAN+rVV10 relaxation in a fixed cell, 5 runs (40 atoms, 12 k-points, cell with vacuum): from 30 s (10 steps) to 69 s (9 steps) on 16 vCPUs, summing to 4.2 min.", "r²SCAN+rVV10 single point with band energies, 6 runs (40 atoms, 9 k-points, cell with vacuum): from 33 s (bands at 30 k-points) to 68 s (bands at 55 k-points) on 16 vCPUs (AMD EPYC), summing to 4.7 min.", "HSE06 single point with band energies, 2 runs (40 atoms): 41 s (12 k-points, bands at 4 k-points) and 68 s (6 k-points, bands at 2 k-points, cell with vacuum) on 32 vCPUs (Intel Xeon).", "r²SCAN+rVV10+SOC single point with band energies (40 atoms, 9 k-points, bands at 15 k-points, cell with vacuum): 77 s on 16 vCPUs (AMD EPYC).", "Together these used 4.2 vCPU-hours."]}}